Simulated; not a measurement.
{"formula": "Rb2HgNpCl6", "space_group": "R3", "property": "Bader charges", "method": {"name": "r²SCAN+U (U = 1 eV on Np), with Bader's analysis of the density", "program": "our DFT code", "known_error": "In our tests on over 100 crystals, our DFT code's and VASP's mean charges of an element differed by 0.01 e in the median, and by about 0.3 e at most, in perchlorates, where our DFT code's match a calculation with all the electrons."}, "notes": ["A Bader charge is not an oxidation state: in a salt it's usually smaller, and in an alloy it also counts how the atoms share the space.", "Our own script averages the atoms' charges, and gives any maximum of the density on a bond between two like atoms of a non-metal or metalloid to those atoms.", "The values leave out spin–orbit coupling.", "The remaining notes are on the crystal's structure and ground state.", "The ground state's moments on neptunium are the spins alone, without the orbital moments that spin–orbit coupling brings. The real moments on neptunium, and their order, may be quite different, or they may vanish.", "r²SCAN+U can choose the wrong magnetic order, or give one to a crystal that really has none."], "caution": "The crystal's structure or ground state is in some doubt; see the notes after the results.", "values": {"mean_charges_e": {"Rb": 0.89, "Hg": 0.02, "Np": 2.36, "Cl": -0.69}, "mean_basin_volumes_Å3": {"Rb": 29.5, "Hg": 48.0, "Np": 18.4, "Cl": 35.7}}, "structure": {"cell": {"a": 8.018, "c": 21.967}, "sites": [["Rb", "3a", 0, 0, 0], ["Rb", "3a", 0, 0, 0.4734], ["Hg", "3a", 0, 0, 0.1755], ["Np", "3a", 0, 0, 0.6674], ["Cl", "9b", 0.0206, 0.75, 0.5957], ["Cl", "9b", 0.0664, 0.3915, 0.401]], "relaxed_in": "r²SCAN+U (U = 1 eV on Np)", "starting_structure": "a calculated one from the Alexandria database"}, "ground_state": {"method": "r²SCAN+U", "program": "our DFT code", "energy_above_hull_meV_per_atom": 103, "magnetic_order": "ferromagnetic", "kind_of_order_is_decided_in_this_method": false}, "notes_on_the_results": {"notes": ["The basins leave out 17% of the cell, where the density is under 0.001 electrons per bohr³.", "The remaining notes are on the crystal's structure and ground state.", "The magnetic order is undecided, since the lowest states are too close to rank with confidence. The spins lie 8.0 Å or more apart and hardly couple, so they would be paramagnetic at all but the lowest temperatures."]}, "run_times": {"this_property": ["Our DFT code, r²SCAN+U single point with Bader charges (10 atoms, 128 k-points, spin-polarised): 59 s on 16 vCPUs (Intel Xeon)."]}}